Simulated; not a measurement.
{"formula": "Mg2CdZnO4", "space_group": "I-42m", "property": "point defect", "of": {"defect": "Li on Zn's site"}, "method": {"name": "DD-RSH-CAM supercell at one k-point, with the atoms held where r²SCAN left them after a search in PBEsol, and corrected for its size", "program": "VASP 6.6.1, with our DFT code for the band gap and the permittivities, and pydefect 0.10.1 for the correction", "known_error": "Four deep acceptors' levels were 0.4 to 1.2 eV deeper than measured."}, "notes": ["Charges from +1 to −1 were calculated, in a supercell of 80 atoms whose images lie 10.4 Å apart. There, at one mean-value k-point, away from Γ, VASP relaxed nine defect structures with PBEsol, and then, with r²SCAN, the best at each charge that the defect held. A relaxation stops, often at its first step in the second functional, once it is predicted to gain under 4 meV more in the first or 8 meV in the second, and that gain is counted. One that runs out of steps may have up to 50 meV left. The size correction (after Kumagai and Oba) uses a static permittivity of 7.2 to 7.5 by axis.", "This Li has no valence electron left to give once the defect's charge is −1, so at +1 the further holes are on the host's atoms. Only the nearest neighbours are listed, so longer bonds may be left out.", "In our tests on nine oxides of Zn, Cd or main-group metals, DD-RSH-CAM's gap was always wider than the measured one, by 0.7 eV on average. So this gap may be too wide, and levels may lie nearer one edge or both than is given.", "The remaining notes are on the crystal's structure and ground state.", "The gap of an oxide of Zn, Cd, In or tetravalent Sn in r²SCAN is often half the real one."], "caution": "Some of these results are doubtful; see the notes after them.", "values": {"host_band_gap_eV": 4.56, "stable_charges": [1, 0, -1], "further_charges_may_be_stable": true, "transition_levels": [{"charges": "+1/0", "above_valence_band_eV": 1.33, "below_conduction_band_eV": 3.22}, {"charges": "0/-1", "above_valence_band_eV": 2.2, "below_conduction_band_eV": 2.36}]}, "structure": {"cell": {"a": 4.707, "c": 9.241}, "sites": [["Mg", "4d", 0, 0.5, 0.25], ["Cd", "2a", 0, 0, 0], ["Zn", "2b", 0, 0, 0.5], ["O", "8i", 0.2304, 0.2304, 0.3649]], "relaxed_in": "r²SCAN", "starting_structure": "a calculated one from the Alexandria database"}, "ground_state": {"method": "r²SCAN", "program": "our DFT code", "energy_above_hull_meV_per_atom": 99, "magnetic_order": "none"}, "notes_on_the_results": {"notes": ["VASP then ran DD-RSH-CAM on three of the defect's structures and on the perfect cell, with the atoms held. Those are the states that were stable in r²SCAN or might become so, and the hybrid hasn't tested any other charge. The valence-band top is the perfect cell's highest level, moved by r²SCAN's step from its k-point to the true top, and the gap of 4.6 eV is DD-RSH-CAM's by our DFT code. DD-RSH-CAM's share of exact exchange falls from 100% at short range to 27% at long range, which is the inverse of the crystal's electronic permittivity, and is half way between at 0.4 Å.", "As the Fermi level rises through the gap, the defect's charge goes from +1 to 0, then −1. (+1/0) lies 1.33 eV above the valence-band top and 3.22 eV below the conduction-band bottom. (0/−1) lies 2.20 eV above the valence-band top and 2.36 eV below the conduction-band bottom.", "Counting from the valence-band top, the study from r²SCAN's energies, in HSE06's gap of 3.0 eV, has (0/−1) at 1.12 eV. That puts (0/−1) 1.86 eV below HSE06's conduction-band bottom. That study's energy at a charge of 0 isn't plain r²SCAN's, whose self-interaction tends to spread a carrier. The trapped hole's energy is taken from its orbital, as calculated in the same structure without that carrier.", "At a charge of −1, it has 4 O at 1.97 to 2.00 Å, where Zn had 4 O at 1.98 Å. At a charge of 0, with one unpaired electron and 86% of the atoms' spin on one O, it has 3 O at 1.90 to 1.94 Å, where Zn had 4 O at 1.98 Å (of which 1 O is now 2.40 Å away). At a charge of +1, it has 4 O at 1.86 to 1.97 Å, where Zn had 4 O at 1.98 Å, and lies 0.3 Å off the site, and 2 O atoms have moved 0.8 Å off their sites, and two O have formed a bond of 1.53 Å.", "At a charge of +1, DD-RSH-CAM leaves a force of 1.3 eV/Å, net of any in the perfect cell, on an atom, so that state might gain up to some tenths of an eV by relaxing. With self-interaction taken out, the study in r²SCAN traps a hole 1.12 eV from the valence-band top, at a charge of 0. Methods can differ by half an eV or more on such a carrier, even on one structure.", "No starting structure put a second hole into the first one's distortion, so a state with two may lie lower than any here, which would deepen its level or add one."]}, "run_times": {"this_property": ["Our DFT code, r²SCAN DFPT permittivity and Born charges with their ground state (8 atoms, 128 k-points, further k-points of its own for the field's response): 32 s on 4 vCPUs (AMD EPYC).", "Our DFT code, RPA@r²SCAN dielectric matrix at one q-point with its ground state (8 atoms, 9 k-points, 919 empty bands, 150 eV screening cutoff): 16 s on 16 vCPUs (Intel Xeon).", "Our DFT code, DD-RSH-CAM single point (8 atoms, 5×5×5 k-mesh): 21 s on 16 vCPUs (Intel Xeon).", "Our DFT code, DD-RSH-CAM's screened stand-in single point with band energies (8 atoms, 5×5×5 k-mesh, bands at 1 k-point): 25 s on 16 vCPUs (Intel Xeon).", "Our DFT code, r²SCAN single point (8 atoms, 5×5×5 k-mesh): 4 s on 4 vCPUs (AMD EPYC 9R45).", "Our DFT code, HSE06 single point with band energies (8 atoms, 5×5×5 k-mesh, bands at 1 k-point): 26 s on 16 vCPUs (Intel Xeon).", "Our DFT code, r²SCAN single point with band energies (8 atoms, 6×6×6 k-mesh, bands at 4 k-points): 7 s on 4 vCPUs (Intel Xeon).", "Our DFT code, r²SCAN DFPT Γ-point phonons, permittivity and Born charges with their ground state (8 atoms, 128 k-points, further k-points of its own for the field's response): 39 s on 4 vCPUs (AMD EPYC).", "pydefect, finite-size charge corrections, 16 runs: 2 to 3 s each on 4 vCPUs (AMD EPYC), summing to 39 s.", "Its runs, timed or not, include those on the perfect crystal, and the semilocal search for the defect's structures."]}}